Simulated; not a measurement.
{"formula": "AgSiF5", "space_group": "C2/c", "property": "spin–orbit splittings at the band edges", "method": {"name": "r²SCAN with spin–orbit coupling", "program": "dft", "known_error": "In our tests on 11 semiconductors with no atom heavier than tellurium, r²SCAN's split-off energies were typically 5% under the measured ones (in Carrier and Wei, arXiv:cond-mat/0403409), while its gaps are usually too narrow, and its spin splittings have had only one test against measurement (Sakano et al., arXiv:1205.3005)."}, "notes": ["The bands, and so the gap, were made self-consistent with spin–orbit coupling, with no atom moved.", "The crystal has an inversion, which with time reversal keeps every level twofold, so no band's spins are split.", "Coordinates of k are in the reciprocal axes of the conventional cell.", "The remaining notes are on the crystal's structure and ground state.", "r²SCAN puts Cu's and Ag's filled d levels too high, so such a compound's gap is typically 1 to 2 eV too narrow, and can close."], "values": {"r²SCAN_gap_without_the_coupling_eV": 3.49, "r²SCAN_gap_with_the_coupling_eV": 3.41, "valence_top_at": "near k = (0.75, 0.03, −0.12)", "conduction_bottom_at": "Γ", "valence_spin_splitting_meV": 0, "valence_spin_splitting_coefficient_α_eV_Å": 0, "conduction_spin_splitting_meV": 0, "conduction_spin_splitting_coefficient_α_eV_Å": 0}, "structure": {"cell": {"a": 8.419, "b": 6.61, "c": 7.034, "beta": 112.15}, "sites": [["Ag", "4e", 0, 0.4816, 0.25], ["Si", "4a", 0, 0, 0], ["F", "4e", 0, 0.053, 0.25], ["F", "8f", 0.0684, 0.2349, -0.0064], ["F", "8f", 0.1998, 0.0803, 0.6046]], "relaxed_in": "r²SCAN", "starting_structure": "a calculated one from the Alexandria database"}, "ground_state": {"method": "r²SCAN", "program": "dft", "energy_above_hull_meV_per_atom": 40, "magnetic_order": "none"}, "notes_on_the_results": {"notes": ["Without the coupling, neither edge is a threefold level that lies clear of the other bands, so no split-off energy is given."]}, "run_times": {"this_property": ["r²SCAN+SOC single point with band energies (14 atoms, 60 k-points, with a search for the band edges over many further k-points): 13 s on 16 vCPUs (AMD EPYC)."]}}